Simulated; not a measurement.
{"formula": "Ba4Mg3In", "space_group": "P4/mmm", "property": "orbital make-up of the electronic states", "method": {"name": "r²SCAN, with Löwdin's projections of the states", "program": "our DFT code", "known_error": "In our tests on 61 crystals, our DFT code and VASP agreed within 0.05 eV on a centre and 1 point on a share nine times in ten, but another choice of orbitals often changes a share by 10 to 60% of itself, and typically moves a centre by 0.1 eV, or by 0.3 for an early metal's d and 0.7 for a metal's p."}, "notes": ["Our DFT code projects the states on free atoms' orbitals, made orthogonal by Löwdin's method, and our own script averages over energy, so counts and shares are approximate.", "A shell's centre is the mean energy of the middle 80% of its filled states, over all its element's atoms, and its marks are the means around their 10% and 90% points. Its count includes its share of the bonds, so a formally empty shell has one too.", "Energies are from the Fermi level, and states are counted down to −17 eV. A shell may have gaps between its marks, so its centre is a mean and needn't be a level. Weight in a distant band can pull a mark far out, and the centre too.", "Densities of states are of both spins, and are converged to about 5%, except beside narrow peaks and in dips. Those at the Fermi level are averaged over about 0.1 eV, so beside a steep edge they take in its tail.", "The rest of the states lies in shells that aren't named, such as most elements' outer s, or in no orbital, as between the atoms. Most metals' empty p shells aren't projected on, so their neighbours' counts and shares take in part of that weight.", "The empty d shell of Ba is projected on for the shares, and not for the counts.", "The d shell of Ba is wide enough to take in part of the neighbours' states, so its weight at the Fermi level can be too high.", "These states are calculated without spin–orbit coupling, which would split Ba 5p and In 5p."], "values": {"filled_shells": {"Ba 5p": {"electrons_per_atom": 6.0, "centre_eV": -14.2, "lower_mark_eV": -14.4, "upper_mark_eV": -14.0}, "In 5s": {"electrons_per_atom": 1.7, "centre_eV": -4.95, "lower_mark_eV": -5.6, "upper_mark_eV": -3.4}, "In 5p": {"electrons_per_atom": 2.8, "centre_eV": -0.91, "lower_mark_eV": -4.2, "upper_mark_eV": -0.2}}, "states_at_the_fermi_level_per_eV_per_atom": 0.76, "mean_states_per_eV_per_atom_in_ranges_from_the_fermi_level": {"−1.5 to 0 eV": 0.72, "−0.3 to 0 eV": 0.85, "0 to 0.3 eV": 0.8, "0 to 1.5 eV": 0.76}, "shares_at_the_fermi_level_percent": {"Ba 5d": 59, "In 5p": 15, "In 5s": 1, "the rest": 25}, "states_at_the_fermi_level_per_eV_per_atom_of_its_element": {"Ba 5d": 0.9, "In 5s": 0.039, "In 5p": 0.92}}, "structure": {"cell": {"a": 4.325, "c": 17.544}, "sites": [["Ba", "2g", 0, 0, 0.1278], ["Ba", "2g", 0, 0, 0.3833], ["Mg", "1c", 0.5, 0.5, 0], ["Mg", "2h", 0.5, 0.5, 0.2531], ["In", "1d", 0.5, 0.5, 0.5]], "relaxed_in": "r²SCAN", "starting_structure": "a calculated one from the Alexandria database"}, "ground_state": {"method": "r²SCAN", "program": "our DFT code", "energy_above_hull_meV_per_atom": 55, "magnetic_order": "none"}, "notes_on_the_results": {"notes": ["Within 1.5 eV of the Fermi level the density of states, per eV and atom and averaged over about 0.1 eV, is highest (1.12) at −0.40 eV. It stays above half of that from −0.97 to +0.93 eV. Within 1.5 eV of the Fermi level it is lowest (0.20) at the lower end of that range."]}, "run_times": {"this_property": ["Our DFT code, r²SCAN single point with density of states, 2 runs (8 atoms, 192 k-points, 900-point k-mesh for the density of states): 13 to 16 s each on 16 vCPUs (AMD EPYC).", "Of these, the runs added for the analysis of the shells (methods run: r²SCAN) used 4.3 vCPU-minutes.", "Of these, the runs added for the analysis of the Fermi level (methods run: r²SCAN) used 3.5 vCPU-minutes.", "A calculation may also rest on runs that weren't added for it."]}}